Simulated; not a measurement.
{"formula": "InMoO4", "space_group": "Cmmm", "property": "relaxed structure and formation energy", "method": {"name": "r²SCAN+U (U = 2.7 eV on Mo)", "program": "dft", "known_error": "On oxides and halides with a U in our tests, it missed measured formation enthalpies by 0.03 eV per atom and volumes by 1% on average. Its competing phases and elements may have used any of our builds. Put on one zero, their energies agreed within 0.13 meV per atom in nine of ten, but about one magnetic run in fifty ended in another state."}, "notes": ["A learned potential took the relaxation's first steps, and DFT finished it. No distortion of lower symmetry was looked for, except any that an order of spins or orbitals brings, so the crystal may be unstable against one.", "The hull is built from a list of measured and predicted phases of these elements, in the same method. Most of those were relaxed by a learned potential and then loosely by DFT, which in a few left the potential's cell as it was.", "The energies of the metals with a U, and of O₂, F₂ and Cl₂, each have a shift that is fitted to measured formation enthalpies.", "A label such as O1 counts that element's sites, in the structure's order.", "The formation energy is relative to tetragonal In, Mo's fitted energy and O₂'s fitted energy.", "Our list of phases has no other structure of this formula, so none was compared.", "The gap in r²SCAN+U may be too narrow, but a U on Mo or W can also open a gap in a crystal that is really a metal.", "r²SCAN+U can choose the wrong magnetic order, or give one to a crystal that really has none.", "A U can give moments to a compound with one d electron that really has none, as it does the metal SrVO₃, and VO₂, whose ions really pair."], "caution": "Some of these results are doubtful; see the notes after them.", "values": {"formation_energy_eV_per_atom": -1.963, "energy_above_hull_meV_per_atom": 8, "band_gap_eV": 1.59, "gap_is_direct": false, "least_direct_gap_eV": 1.72, "density_g_per_cm3": 6.31, "volume_Å3_per_atom": 12.05, "magnetic_order": "ferromagnetic", "kind_of_order_is_decided_in_this_method": false, "net_moment_μB_per_formula_unit": 1.0, "dimensions_of_bonding": 3, "is_polar": false, "nearest_neighbours_Å": {"Mo–O": 1.89, "In–O": 2.15}, "neighbours": {"In": "6 O at 2.15 Å [InO₆ octahedron, angles 84 to 96°]", "Mo": "6 O (2 at 1.89 and 4 at 2.03 Å) [MoO₆ octahedron, angles 76 to 104°]", "O1": "1 Mo at 1.89 Å and 2 In at 2.15 Å", "O2": "2 Mo at 2.03 Å and 1 In at 2.15 Å"}, "shortest_distances_of_other_pairs_Å": {"In–In": 3.21, "Mo–Mo": 3.21, "In–Mo": 3.69}, "lowest_mixture_of_other_formulas": [{"formula": "In2Mo3O12", "space_group": "P2_1/c", "share_of_atoms": 0.472, "formation_energy_eV_per_atom": -1.947, "structure_is_from": "the Materials Project"}, {"formula": "In2O3", "space_group": "Ia-3", "share_of_atoms": 0.278, "formation_energy_eV_per_atom": -1.94, "structure_is_from": "the Materials Project"}, {"formula": "MoO2", "space_group": "P4_2/mnm", "share_of_atoms": 0.25, "formation_energy_eV_per_atom": -2.052, "structure_is_from": "the Materials Project"}], "energy_above_that_mixture_meV_per_atom": 8}, "structure": {"cell": {"a": 6.645, "b": 6.781, "c": 3.209}, "sites": [["In", "2a", 0, 0, 0], ["Mo", "2c", 0.5, 0, 0.5], ["O", "4h", 0.2156, 0, 0.5], ["O", "4i", 0, 0.3165, 0]], "relaxed_in": "r²SCAN+U (U = 2.7 eV on Mo)", "before_relaxation": {"source": "a calculated one from the Alexandria database", "space_group": "Cmmm", "cell": {"a": 6.748, "b": 6.904, "c": 3.248}, "sites": [["In", "2a", 0, 0, 0], ["Mo", "2c", 0.5, 0, 0.5], ["O", "4h", 0.2142, 0, 0.5], ["O", "4i", 0, 0.3166, 0]]}}, "notes_on_the_results": {"notes": ["Through its 6 O, In shares edges with 2 In, and corners with 8 Mo. Through its 6 O, Mo shares edges with 2 Mo, and corners with 8 In.", "The magnetic order is undecided, since the lowest states are too close to rank with confidence.", "The gap depends on the order: in r²SCAN+U and on the same k-points, another state, with opposed spins and no net moment, has a gap that is 0.22 eV wider.", "Occupations of the d shells' natural orbitals, out of 1 for each spin, with U = 2.7 eV on Mo: Mo, majority 0.98, 0.42, 0.37, 0.35, 0.33 and minority 0.38, 0.36, 0.29, 0.28, 0.14.", "The electrons with a U may settle in several states, and this is the lowest that a search found in this cell.", "The band gap is indirect, from a point near k = (0.01, 1, 0.21) to a point near k = (0.56, 0, 0.15). Both edges of the gap belong to the majority spin. The least direct gap within one spin lies at a point near k = (0.69, 0.01, 0.2). Here k is in the reciprocal axes of the conventional cell.", "A U works against bonds between atoms of Mo or W, and favours moments in their place. In our tests the U stretched the Mo–Mo pairs of four halides 0.6 to 0.7 Å beyond their measured lengths, which r²SCAN alone missed by 0.2 to 0.3. It stretched two other crystals' by 0.2, and left several as they were. In this crystal, atoms of Mo or W have moments, and their polyhedra share edges or faces. Not all such neighbours really bond. But if these do, their moments, their couplings and the gap may be false, and a form with shorter bonds may be more stable. An oxide may also seem much more stable than it is: of 36 with such moments, the U lowered the energy above the hull in 28, and by over 100 meV per atom in 11."]}, "run_times": {"relaxation_and_ground_state": ["The learned potential PET-MAD, first guess at the structure, which DFT may not use (6 atoms): 8 s on 4 vCPUs (AMD EPYC).", "r²SCAN+U single point, 14 runs: from 4 s (6 atoms, 128 k-points, light settings) to 15 s (6 atoms, 512 k-points, spin-polarised) on 4 vCPUs, summing to 2.0 min.", "r²SCAN+U single point (12 atoms, 256 k-points, spin-polarised): 12 s on 16 vCPUs (Intel Xeon).", "r²SCAN+U search for the lowest filling of the orbitals, 2 runs (6 atoms, 45 k-points, spin-polarised, light settings): 5 to 20 s each on 4 vCPUs.", "r²SCAN+U relaxation, 2 runs (6 atoms, 128 k-points, spin-polarised): 10 s (2 steps) and 14 s (7 steps) on 4 vCPUs (AMD EPYC).", "r²SCAN+U single point with band energies, 3 runs (6 atoms, 512 k-points, spin-polarised): from 12 s (bands at 44 k-points) to 13 s (bands at 144 k-points) on 4 vCPUs, summing to 37 s.", "Together these used 18 vCPU-minutes."]}}